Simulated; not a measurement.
{"formula": "Cs2Mo3O9(TeO3)", "space_group": "P6_3", "property": "refractive index and optical absorption", "method": {"name": "r²SCAN by independent particles, moved to HSE06's gap, without excitons, local fields, phonons or spin–orbit coupling", "program": "dft", "known_error": "In our tests on 54 crystals with direct gaps over 1.2 eV, it missed the refractive index measured below the gap by 3% on average, while Abbe numbers were about a quarter too high, and absorption near the edge was often only half the measured."}, "notes": ["If p, d or f levels of Te form a band edge, spin–orbit coupling mixes them, which can brighten a weak or forbidden transition, though not one that parity forbids.", "The onsets share the error of HSE06's gap. In our tests on 25 oxides of early transition metals to which it gave 2 to 4 eV, HSE06 missed the measured gap, mostly an edge of absorption, by 0.4 eV on average, and was usually too wide.", "The remaining notes are on the crystal's structure and ground state.", "In a wide-gap oxide of Ti, V, Nb, Ta, Mo or W, the gap in r²SCAN is typically 0 to 15% below the measured edge of absorption, by our tests."], "caution": "Some of these results are doubtful; see the notes after them.", "values": {"refractive_index_at_long_wavelengths": 2.11, "electronic_permittivity": 4.45, "refractive_index_at_589_nm": 2.19, "refractive_index_at_589_nm_by_polarisation": {"across c": 2.19, "along c": 2.18}, "birefringence_at_long_wavelengths": 0.003, "birefringence_at_589_nm": 0.009, "abbe_number": 19, "onset_of_direct_absorption_at_1_per_μm_eV": 3.92, "onset_above_band_gap_eV": 0.04, "onset_of_direct_absorption_at_10_per_μm_eV": 4.55, "direct_absorption_at_589_nm_per_μm": 0, "efficiency_of_an_ideal_solar_cell_0.5_μm_thick_by_direct_absorption_percent": 0.1}, "structure": {"cell": {"a": 7.426, "c": 12.295}, "sites": [["Cs", "2b", "1/3", "2/3", 0], ["Cs", "2b", "1/3", "2/3", 0.3637], ["Mo", "6c", 0.1349, 0.3388, 0.6636], ["Te", "2a", 0, 0, 0.4276], ["O", "6c", 0.0894, 0.5452, 0.6251], ["O", "6c", 0.1159, 0.8579, 0.4999], ["O", "6c", 0.1236, 0.8737, 0.1749], ["O", "6c", 0.1853, 0.796, 0.7991]], "relaxed_in": "r²SCAN", "starting_structure": "a measured one from the Crystallography Open Database"}, "measured": ["The measured birefringence is 0.184, for light of 546.1 nm (quoted by Wu et al., Advanced Science, 2024)."], "ground_state": {"method": "r²SCAN", "program": "dft", "energy_above_hull_meV_per_atom": 0, "magnetic_order": "none"}, "notes_on_the_results": {"notes": ["Every transition is moved up by 0.85 eV, which makes the least direct gap 3.88 eV, as in HSE06. That is also its band gap.", "The transition across r²SCAN's least direct gap, at Γ, is weak: its Kane energy 2|p|²/m is 0.13 eV, as a mean over polarisations (0.20 across c and 0.00 along c). That is summed over the 4 transitions within about 0.03 eV of the lowest. The first transition at that point whose mean Kane energy is 1 eV or more lies 0.80 eV higher.", "The polarisations' onsets lie close together: their spread, from where one reaches 1 per μm to where all do, is 0.04 eV.", "Up to 11 eV, the mean ε₂, smoothed by 0.1 eV, has peaks of 7.8 at 5.0 eV and 4.1 at 8.4 eV.", "Spin–orbit coupling, which is left out, narrows the least direct gap by 0.07 eV, and may move the onsets by as much."]}, "run_times": {"this_property": ["HSE06 single point with band energies (36 atoms, 18 k-points, bands at 3 k-points): 73 s on 16 vCPUs (AMD EPYC).", "r²SCAN single point with independent-particle optics (36 atoms, 48 k-points, 297 bands, k·p interpolation between the k-points): 2.7 min on 4 vCPUs (AMD EPYC).", "r²SCAN single point with independent-particle optics (36 atoms, 48 k-points, 1 k-point for the optics, 90 empty bands): 30 s on 16 vCPUs (AMD EPYC).", "Together these used 38 vCPU-minutes."]}}